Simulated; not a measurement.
{"formula": "LaRhN", "space_group": "P4_2/mmc", "property": "optical response and colour of a metal", "method": {"name": "r²SCAN", "program": "dft", "known_error": "In our tests on 21 metals, its reflectance near 633 nm missed the measured one by 4 percentage points in the median, but by 19 to 28 in copper, TiN and AuAl₂, and in an earlier test by 38 in VN."}, "notes": ["The spectrum is that of independent particles, without local fields or spin–orbit coupling. The free electrons' damping isn't calculated, but taken as 0.1 eV. The transitions between bands are smeared by 0.1 eV, and their lifetimes, which would smooth peaks and dips, are left out.", "A reflectance is a flat surface's at normal incidence, and the colour is that of its mirror reflection in daylight. They and ε are means over polarisations. The film is free-standing and has that mean ε, and the sunlight is AM1.5G. The sphere is far smaller than the wavelength, and a value for a range is a mean over photon energy.", "r²SCAN misplaces the f levels of La, so the transitions from or to them are unreliable.", "The lowest plasmon is taken as the first energy at which ε₁ rises through zero with an ε₂ under 2, or under 5 if that zero is sharp. The strongest peak of energy loss can lie far higher. Over 8 eV ε₁ often grazes zero, so the plasmon can be many eV wide, and another zero could have counted. Its energy hasn't been tested against measurement."], "values": {"unscreened_plasma_energy_of_free_electrons_eV": 3.97, "least_unscreened_plasma_energy_over_polarisations_eV": 0.63, "polarisation_of_plasmon_and_onset": "across c", "lowest_plasmon_eV": 12.55, "interband_onset_eV": null, "reflectance_percent": {"450 nm": 38, "550 nm": 54, "633 nm": 55, "650 nm": 55}, "permittivity_at_633_nm": {"ε1": 1.5, "ε2": 17}, "interband_ε2": {"0.5 eV": 17, "0.75 eV": 29, "1 eV": 22, "1.25 eV": 17, "1.5 eV": 19, "2 eV": 17, "3 eV": 8.0, "5 eV": 6.5}, "colour_CIELAB": {"L*": 78, "a*": -3, "b*": 15, "C*": 15}, "sunlight_absorbed_by_an_opaque_piece_percent": 47, "daylight_through_a_10_nm_film_percent": 32, "width_of_hyperbolic_range_eV": 0.21, "absorption_of_a_small_sphere_in_water_um2_per_um3": {"400 to 700 nm": 23, "700 to 1350 nm": 5.7}, "mean_interband_ε2_from_800_to_2500_nm": 22}, "structure": {"cell": {"a": 3.831, "c": 7.356}, "sites": [["La", "2e", 0, 0, 0.25], ["Rh", "2b", 0.5, 0.5, 0], ["N", "2c", 0, 0.5, 0]], "relaxed_in": "r²SCAN", "starting_structure": "a calculated one from the Alexandria database"}, "ground_state": {"method": "r²SCAN", "program": "dft", "energy_above_hull_meV_per_atom": 9, "magnetic_order": "none"}, "notes_on_the_results": {"notes": ["The free electrons' plasma energy is 3.97 eV (4.8 across c and 0.6 along c). The plasmon is given for light polarised across c, where the crystal conducts best. That polarisation's ε₁ first rises through zero at 2.63 eV, but with an ε₂ of 6.1 that is too damped to count as a plasmon. The lowest zero that is sharp, or has little loss, is the plasmon at 12.55 eV.", "Up to 8 eV, the mean ε₂ of the transitions between bands has local peaks of 29 at 0.8 eV, 7.7 at 4.5 eV and 6.7 at 6.1 eV. For light polarised across c, the ε₂ of the transitions between bands is already over 1 at 0.3 eV, the lowest energy that is looked at, so no onset is given. A clear window, in which it stays under 1 just above the plasmon, is looked for only where the plasmon lies under 5 eV.", "At 633 nm, by axis, ε is −4.7 + 13i across c and 14 + 26i along c.", "Between 0.5 and 5 eV, a small sphere of it in water absorbs with its most prominent peak at 3.54 eV, where its cross-section for each volume is 43 μm² per μm³ and ε is −0.67 + 6.3i for the polarisation that absorbs most. By 5 eV that cross-section has risen further, to 54. The sphere's plasmon needs ε₁ near −3.5 and a small ε₂.", "From 0.3 eV, the lowest energy that is looked at, to 0.51 eV the crystal is hyperbolic: ε₁ is negative for one polarisation and positive for another, and in both larger in size than ε₂. The loss matters least at 0.31 eV, where ε is −177 + 78i across c and 20 + 2.0i along c. Its upper end is set by the negative ε₁, and just beyond it ε is −40 + 42i across c."]}, "run_times": {"this_property": ["r²SCAN single point with independent-particle optics (6 atoms, 512 k-points, 101 bands, k·p interpolation between the k-points): 62 s on 4 vCPUs (AMD EPYC)."]}}